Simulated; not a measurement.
{"series": "Permittivity and gap: Ruddlesden–Popper Baₙ₊₁ZrₙO₃ₙ₊₁, stress-free", "what_changes": "n", "about": "These values are gathered from the members' own records, and the series may have further members that aren't given here. A pair of members is compared in the methods that have both. The methods disagree on it if two put it in opposite orders, each by more than any stated margin, and it's otherwise too close to tell if one is within that margin. Signs are counted likewise. A percentage is null where the mean size is within the margin. Agreement between methods doesn't show that they're right.", "quantities": [{"quantity": "1000 over the mean static permittivity", "methods_and_checks": ["DFT in VASP at 0 K, in small ordered cells, from structures that the learned potential PET-MAD proposed. Each functional has its own relaxations. A ferroelectric cell's permittivity is that of one frozen domain. So a dopant or strain that makes it more polar can lower it here, and yet raise it at room temperature, by bringing the Curie point nearer. No such permittivity has a check against measurements. Of the checks against measurements that bear on such cells, r²SCAN+rVV10 passed 2 and missed none, as the members' records say."], "members": [{"member": "1", "note": "Its own record lists a doubt.", "r²SCAN+rVV10": 29.8, "PBEsol": 25.0, "LDA": 27.3}, {"member": "2", "note": "Its own record lists a doubt.", "r²SCAN+rVV10": 27.7, "PBEsol": 23.0, "LDA": 25.5}, {"member": "3", "note": "Its own record lists a doubt.", "r²SCAN+rVV10": 25.7, "PBEsol": 22.1, "LDA": 24.4}, {"member": "4", "note": "Its own record lists a doubt.", "r²SCAN+rVV10": 24.5, "PBEsol": 21.2, "LDA": 23.9}, {"member": "∞, the perovskite", "note": "Its own record lists a doubt.", "r²SCAN+rVV10": 20.6, "PBEsol": 18.0, "LDA": 20.5}], "agreement": {"margin": 0.4, "all methods": {"on_each_member's_sign": {"agree": 5, "disagree": 0}, "on_each_pair's_order": {"agree": 10, "disagree": 0}}, "PBEsol against r²SCAN+rVV10": {"on_each_member's_sign": {"agree": 5, "disagree": 0}, "on_each_pair's_order": {"agree": 10, "disagree": 0}, "mean_difference": -3.8, "mean_absolute_difference_as_percent_of_the_mean_size": 14.8, "mean_absolute_difference_in_changes_between_members_as_percent_of_their_mean_size": 26.9}, "LDA against r²SCAN+rVV10": {"on_each_member's_sign": {"agree": 5, "disagree": 0}, "on_each_pair's_order": {"agree": 10, "disagree": 0}, "mean_difference": -1.34, "mean_absolute_difference_as_percent_of_the_mean_size": 5.2, "mean_absolute_difference_in_changes_between_members_as_percent_of_their_mean_size": 29.6}}}, {"quantity": "the permittivity between fields of ±1 MV/cm along the most polarisable axis", "methods_and_checks": ["DFT in VASP at 0 K, in small ordered cells, from structures that the learned potential PET-MAD proposed. Each functional has its own relaxations. For such cells it has no check against measurements."], "members": [{"member": "1", "note": "Its own record lists a doubt.", "r²SCAN+rVV10": 40.5, "PBEsol": 50.7, "LDA": 46.2}, {"member": "2", "note": "Its own record lists a doubt.", "r²SCAN+rVV10": 42.0, "PBEsol": 51.3, "LDA": 46.5}, {"member": "3", "note": "Its own record lists a doubt.", "r²SCAN+rVV10": 44.4, "PBEsol": 52.7, "LDA": 47.4}, {"member": "4", "note": "Its own record lists a doubt.", "r²SCAN+rVV10": 45.6, "PBEsol": 54.5, "LDA": 47.9}, {"member": "∞, the perovskite", "note": "Its own record lists a doubt.", "r²SCAN+rVV10": 48.4, "PBEsol": 56.2, "LDA": 49.8}], "agreement": {"margin": 1.5, "all methods": {"on_each_member's_sign": {"agree": 5, "disagree": 0}, "on_each_pair's_order": {"agree": 5, "disagree": 0, "too_close_to_tell": 5}}, "PBEsol against r²SCAN+rVV10": {"on_each_member's_sign": {"agree": 5, "disagree": 0}, "on_each_pair's_order": {"agree": 7, "disagree": 0, "too_close_to_tell": 3}, "mean_difference": 8.9, "mean_absolute_difference_as_percent_of_the_mean_size": 20.1, "mean_absolute_difference_in_changes_between_members_as_percent_of_their_mean_size": 29.9}, "LDA against r²SCAN+rVV10": {"on_each_member's_sign": {"agree": 5, "disagree": 0}, "on_each_pair's_order": {"agree": 5, "disagree": 0, "too_close_to_tell": 5}, "mean_difference": 3.38, "mean_absolute_difference_as_percent_of_the_mean_size": 7.7, "mean_absolute_difference_in_changes_between_members_as_percent_of_their_mean_size": 55.7}}}, {"quantity": "the gap, in eV", "methods_and_checks": ["DFT in VASP at 0 K, in small ordered cells, from structures that the learned potential PET-MAD proposed. Each functional has its own relaxations, but for the hybrids and any G₀W₀, which are on the r²SCAN+rVV10 structures. Of the checks against measurements that bear on such cells, HSE06 passed 1 and missed none, as the members' records say."], "members": [{"member": "1", "note": "Its own record lists a doubt.", "r²SCAN+rVV10": 3.61, "PBEsol": 3.02, "LDA": 2.99, "HSE06": 4.64, "dielectric-dependent hybrid": 5.11, "G₀W₀": 5.2}, {"member": "2", "note": "Its own record lists a doubt.", "r²SCAN+rVV10": 3.72, "PBEsol": 3.18, "LDA": 3.18, "HSE06": 4.72, "dielectric-dependent hybrid": 5.13}, {"member": "3", "note": "Its own record lists a doubt.", "r²SCAN+rVV10": 3.72, "PBEsol": 3.2, "LDA": 3.22, "HSE06": 4.72, "dielectric-dependent hybrid": 5.1}, {"member": "4", "note": "Its own record lists a doubt.", "r²SCAN+rVV10": 3.71, "PBEsol": 3.2, "LDA": 3.22, "HSE06": 4.72, "dielectric-dependent hybrid": 5.09}, {"member": "∞, the perovskite", "note": "Its own record lists a doubt.", "r²SCAN+rVV10": 3.74, "PBEsol": 3.25, "LDA": 3.28, "HSE06": 4.75, "dielectric-dependent hybrid": 5.07}], "agreement": {"margin": 0.02, "all methods": {"on_each_member's_sign": {"agree": 5, "disagree": 0}, "on_each_pair's_order": {"agree": 0, "disagree": 5, "too_close_to_tell": 5}}, "PBEsol against r²SCAN+rVV10": {"on_each_member's_sign": {"agree": 5, "disagree": 0}, "on_each_pair's_order": {"agree": 5, "disagree": 0, "too_close_to_tell": 5}, "mean_difference": -0.53, "mean_absolute_difference_as_percent_of_the_mean_size": 14.3, "mean_absolute_difference_in_changes_between_members_as_percent_of_their_mean_size": 85.2}, "LDA against r²SCAN+rVV10": {"on_each_member's_sign": {"agree": 5, "disagree": 0}, "on_each_pair's_order": {"agree": 5, "disagree": 0, "too_close_to_tell": 5}, "mean_difference": -0.522, "mean_absolute_difference_as_percent_of_the_mean_size": 14.1, "mean_absolute_difference_in_changes_between_members_as_percent_of_their_mean_size": 137.0}, "HSE06 against r²SCAN+rVV10": {"on_each_member's_sign": {"agree": 5, "disagree": 0}, "on_each_pair's_order": {"agree": 5, "disagree": 0, "too_close_to_tell": 5}, "mean_difference": 1.01, "mean_absolute_difference_as_percent_of_the_mean_size": 27.3, "mean_absolute_difference_in_changes_between_members_as_percent_of_their_mean_size": 25.9}, "dielectric-dependent hybrid against r²SCAN+rVV10": {"on_each_member's_sign": {"agree": 5, "disagree": 0}, "on_each_pair's_order": {"agree": 0, "disagree": 1, "too_close_to_tell": 9}, "mean_difference": 1.4, "mean_absolute_difference_as_percent_of_the_mean_size": 37.8, "mean_absolute_difference_in_changes_between_members_as_percent_of_their_mean_size": 137.0}}}]}